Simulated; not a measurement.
{"formula": "Ti9NbAl2", "space_group": "P4/mmm", "property": "altermagnetism and spin splitting", "method": {"name": "r²SCAN", "program": "The DFT code and BoltzTraP2 26.3.1", "known_error": "Its classing of a given order agreed with a second analysis for all 137 antiferromagnets in our tests, and r²SCAN overstated the largest splitting by 40% in the one metal that we set against photoemission (Yang et al., arXiv:2405.12575)."}, "caution": "The crystal's structure or ground state is in some doubt; see the notes after the results.", "structure": {"cell": {"a": 4.054, "c": 12.332}, "sites": [["Ti", "1a", 0, 0, 0], ["Ti", "2e", 0, 0.5, 0.5], ["Ti", "2g", 0, 0, 0.3379], ["Ti", "4i", 0, 0.5, 0.172], ["Nb", "1c", 0.5, 0.5, 0], ["Al", "2h", 0.5, 0.5, 0.3351]], "relaxed_in": "r²SCAN", "starting_structure": "a calculated one from the Alexandria database"}, "values": {"is_altermagnet": true, "largest_spin_moment_within_a_sphere_μB": 0.45, "wave_type": "d", "mean_splitting_in_the_top_1_eV_of_filled_states_eV": 0.036, "mean_splitting_in_the_bottom_1_eV_of_empty_states_eV": 0.034, "largest_splitting_in_those_filled_states_eV": 0.428, "largest_spin_polarisation_of_a_current_percent": 6, "is_clearly_below_other_sorts_of_order": false, "best_other_order_less_best_altermagnet_meV_per_magnetic_atom": -12}, "ground_state": {"method": "r²SCAN", "program": "dft", "energy_above_hull_meV_per_atom": 63, "magnetic_order": "antiferromagnetic"}, "notes_on_the_results": {"notes": ["In the calculated order, spins are opposed in all of the Ti2–Ti2 pairs at 2.87 Å and in none at 4.05 Å. An element's sites are numbered as they come in the structure. The real crystal's pattern can be another.", "It is an altermagnet, of d-wave type. No translation or inversion takes one spin's atoms to the other's, but a fourfold rotation does. So the two spins' bands are split, with a sign that changes across two surfaces through Γ. Of the orders that were searched, the best that isn't an altermagnet lies 6.7 meV per magnetic atom higher. An order that alternates from cell to cell is no altermagnet. For each of the 5 distinct ways to double the cell, the one that is most like this order was also run, with no atom moved from this order's own relaxed structure. The lowest of those, which alternates across the (100) planes, lies 12 meV per magnetic atom lower. The energy that is given for the best other order counts the lowest of the doubled cells too.", "The splittings leave out spin–orbit coupling, and are between each band and the same band of the other spin at its k-point. A mean splitting is over a mesh of 1,009 k-points that is skewed to keep off the planes where symmetry allows no splitting. The largest splitting found in the top 1 eV of the filled states is 0.43 eV, between −0.01 and +0.42 eV from the Fermi level, at X. Bands are paired in order of energy, which understates a splitting where they cross. By BoltzTraP2, at 300 K and with one relaxation time for both spins, a current is polarised by up to 6%, one way along [0 1 0] and the other way along [1 0 0].", "The remaining notes are on the crystal's structure and ground state.", "DFT often gives a metal weak moments that the real one lacks, so this one's may not be real."]}, "run_times": {"this_property": ["r²SCAN single point with band energies (12 atoms, 432 k-points, bands at 504 k-points, spin-polarised): 49 s on 16 vCPUs (AMD EPYC).", "BoltzTraP2, band interpolation and Boltzmann transport for one spin (12 atoms, 14 bands, 196 irreducible k-points): 3 s on 16 vCPUs (Intel Xeon).", "r²SCAN single point, 6 runs (spin-polarised): from 17 s (12 atoms, 256 k-points) to 77 s (24 atoms, 128 k-points) on 16 vCPUs (AMD EPYC), summing to 4.1 min.", "Together these used 79 vCPU-minutes."]}}